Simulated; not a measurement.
{"formula": "Cs4AgAuI2", "space_group": "P2/m", "property": "Bader charges", "method": {"name": "r²SCAN+rVV10, with Bader's analysis of the density", "program": "our DFT code", "known_error": "In our tests on over 100 crystals, our DFT code's and VASP's mean charges of an element differed by 0.01 e in the median, and by about 0.3 e at most, in perchlorates, where our DFT code's match a calculation with all the electrons."}, "notes": ["A Bader charge is not an oxidation state: in a salt it's usually smaller, and in an alloy it also counts how the atoms share the space.", "Our own script averages the atoms' charges, and gives any maximum of the density on a bond between two like atoms of a non-metal or metalloid to those atoms.", "The values leave out spin–orbit coupling.", "The remaining notes are on the crystal's structure and ground state.", "r²SCAN+rVV10 puts Cu's and Ag's filled d levels too high, so such a compound's gap is typically 0.6 to 1.1 eV too narrow, and can close."], "structure": {"cell": {"a": 9.143, "b": 5.281, "c": 9.232, "beta": 109.27}, "sites": [["Cs", "2m", 0.2593, 0, 0.7644], ["Cs", "2n", 0.2512, 0.5, 0.2391], ["Ag", "1a", 0, 0, 0], ["Au", "1e", 0.5, 0.5, 0], ["I", "1f", 0, 0.5, 0.5], ["I", "1g", 0.5, 0, 0.5]], "relaxed_in": "r²SCAN+rVV10", "starting_structure": "a calculated one from the Alexandria database"}, "values": {"mean_charges_e": {"Cs": 0.78, "Ag": -0.71, "Au": -0.8, "I": -0.81}, "mean_basin_volumes_Å3": {"Cs": 42.7, "Ag": 55.9, "Au": 54.2, "I": 63.5}}, "ground_state": {"method": "r²SCAN+rVV10", "program": "our DFT code", "energy_above_hull_meV_per_atom": 119, "magnetic_order": "none"}, "notes_on_the_results": {"notes": ["The basins leave out 3% of the cell, where the density is under 0.001 electrons per bohr³."]}, "run_times": {"this_property": ["Our DFT code, r²SCAN+rVV10 single point with Bader charges (8 atoms, 96 k-points): 43 s on 4 vCPUs (Intel Xeon)."]}}